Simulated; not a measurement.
{"formula": "Er3AmS6", "space_group": "P2_1/m", "property": "electric field gradients and quadrupole couplings", "method": {"name": "r²SCAN", "program": "our DFT code", "known_error": "In our tests on 74 crystals, none a known magnet or with a U, 83 quadrupole couplings lay typically 10% from the measured ones, but small ones can be far off, and in four salts with nearly degenerate d orbitals Fe's Mössbauer splittings were mostly 1.6 to 3 times too large."}, "notes": ["The gradients are for atoms at rest. Vzz is the tensor's principal value of largest size. A coupling is the size of eQVzz/h, for the isotope's tabulated quadrupole moment Q (Stone, IAEA, INDC(NDS)-0833, 2021). A site's number counts its element's sites in the structure's order.", "Spin–orbit coupling is left out, which can move the gradients at and beside Am. In our tests it moved some heavy elements' by next to nothing, and Bi's in Bi₂Se₃ by over half.", "The gradients are those of the magnetic state, whose order, uneven filling of the orbitals or slight distortion can give a site a gradient or an asymmetry that the structure's symmetry forbids. Where it makes a site's atoms differ, the largest is given. An NQR line leaves out the hyperfine field of that order, which would split it.", "Any hyperfine field from the 4f moments of Er is left out.", "The remaining notes are on the crystal's structure and ground state.", "Nearly all the compounds of Am from which the hull is built are copies of like elements' compounds, so a missing competing phase is likelier than usual.", "Er is calculated as trivalent, with its 4f electrons held in the core, so their moment and levels are left out. Its PAW file is pslibrary's, regenerated with an added f projector that was set by agreement with VASP.", "A partly filled 5f shell has several states in r²SCAN, and a calculation can end in one that is up to 0.1 eV per atom above the lowest, with another gap and another ranking of the magnetic orders. In our tests against measurement, r²SCAN bound trivalent americium too weakly, by about 0.8 eV for each Am atom, and tetravalent by 0.4. So it can make americium divalent where it really isn't.", "The ground state's moments on americium are the spins alone, without the orbital moments that spin–orbit coupling brings. In trivalent americium, the usual kind, the orbital moment cancels the spin, so americium may really have no moment.", "r²SCAN puts the filled 5f levels of americium too high and the empty ones too low, so the real gap may be much wider than r²SCAN's.", "r²SCAN can choose the wrong magnetic order, or give one to a crystal that really has none."], "caution": "Some of these results are doubtful; see the notes after them.", "structure": {"cell": {"a": 11.005, "b": 3.94, "c": 11.179, "beta": 108.77}, "sites": [["Er", "2e", 0.0613, 0.25, 0.1664], ["Er", "2e", 0.3404, 0.25, 0.9157], ["Er", "2e", 0.8215, 0.25, 0.4968], ["Am", "2e", 0.451, 0.25, 0.3116], ["S", "2e", 0.0224, 0.25, 0.3877], ["S", "2e", 0.1041, 0.25, 0.9388], ["S", "2e", 0.3803, 0.25, 0.5391], ["S", "2e", 0.5815, 0.25, 0.9045], ["S", "2e", 0.6968, 0.25, 0.2487], ["S", "2e", 0.7627, 0.25, 0.7259]], "relaxed_in": "r²SCAN", "starting_structure": "a guess, made by putting other elements into another crystal's structure, with its cell estimated from like compounds, by learned potentials and a fit to DFT's volumes"}, "values": {"sites": {"Er1": {"Vzz_1e21_V_per_m2": null}, "Er2": {"Vzz_1e21_V_per_m2": null}, "Er3": {"Vzz_1e21_V_per_m2": null}, "Am": {"Vzz_1e21_V_per_m2": null}, "S1": {"Vzz_1e21_V_per_m2": 1.19, "asymmetry": 0.09, "Vzz_axis": "at 80° to its shortest bond (to Er)", "isotope": "33S", "quadrupole_coupling_size_MHz": 2.0, "highest_NQR_line_MHz": 0.999}, "S2": {"Vzz_1e21_V_per_m2": 0.82, "asymmetry": 0.51, "Vzz_axis": "at 47° to its shortest bond (to Er)", "isotope": "33S", "quadrupole_coupling_size_MHz": 1.37, "highest_NQR_line_MHz": 0.717}, "S3": {"Vzz_1e21_V_per_m2": -1.24, "asymmetry": 0.19, "Vzz_axis": "at 73° to its shortest bond (to Am)", "isotope": "33S", "quadrupole_coupling_size_MHz": 2.08, "highest_NQR_line_MHz": 1.05}, "S4": {"Vzz_1e21_V_per_m2": -3.37, "asymmetry": 0.17, "Vzz_axis": "towards a neighbouring Er", "isotope": "33S", "quadrupole_coupling_size_MHz": 5.65, "highest_NQR_line_MHz": 2.84}, "S5": {"Vzz_1e21_V_per_m2": 2.13, "asymmetry": 0.68, "Vzz_axis": "at 64° to its shortest bond (to Er)", "isotope": "33S", "quadrupole_coupling_size_MHz": 3.57, "highest_NQR_line_MHz": 1.92}, "S6": {"Vzz_1e21_V_per_m2": -2.47, "asymmetry": 0.34, "Vzz_axis": "along c", "isotope": "33S", "quadrupole_coupling_size_MHz": 4.14, "highest_NQR_line_MHz": 2.11}}}, "ground_state": {"method": "r²SCAN", "program": "our DFT code", "energy_above_hull_meV_per_atom": 10, "magnetic_order_without_4f_moments": "ferromagnetic", "kind_of_order_is_decided_in_this_method": false}, "notes_on_the_results": {"notes": ["In 10²¹ V/m², Vzz comes out as −6.19 (asymmetry 0.91) at Er1, +4.66 (asymmetry 0.01) at Er2 and −9.38 (asymmetry 0.07) at Er3. That isn't given as a value, since the 4f electrons are frozen as a round shell, which leaves out their own gradient.", "In 10²¹ V/m², Vzz comes out as +8.06 (asymmetry 0.77) at Am. That isn't given as a value, since the f shell may be partly filled, and this calculation can't be relied on for which of its orbitals are filled.", "By Löwdin's projections, S4's p orbital along the axis of Vzz holds 1.62 electrons, and the two across it 1.56 each on average; S5's p orbital along the axis of Vzz holds 1.56 electrons, and the two across it 1.60 each on average; S6's p orbital along the axis of Vzz holds 1.61 electrons, and the two across it 1.56 each on average. These counts move charge from anions to cations, so they compare only between sites with like neighbours, and to about 0.03 electron. In our tests an imbalance of under 0.2 electron followed the gradient poorly.", "Where the asymmetry is near 1, Vzz's sign and axis say little.", "The remaining notes are on the crystal's structure and ground state.", "The magnetic order is undecided, since the lowest states are too close to rank with confidence."]}, "run_times": {"this_property": ["Our DFT code, r²SCAN single point with electric field gradients (20 atoms, 216 k-points, spin-polarised): 44 s on 16 vCPUs (AMD EPYC).", "Our DFT code, r²SCAN single point (20 atoms, 216 k-points, spin-polarised): 55 s on 16 vCPUs (AMD EPYC).", "Together these used 26 vCPU-minutes."]}}